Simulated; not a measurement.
{"material": "Zr₂Ga on BeTe(001)", "family": "metallic compounds on III–V and II–VI semiconductors", "design": {"semiconductor": "BeTe", "face": "(001)", "contact": "Zr2Ga"}, "name": "Zr₂Ga on BeTe(001)", "semiconductor": "BeTe", "semiconductor_face": "(001)", "contact": "Zr2Ga", "contact_structure": "relaxed from COD 1524521", "contact_space_group": "I4/mcm", "spin": "none, so any magnetic order is left out", "terminating_element": null, "segregated_element": null, "method": "Periodic cells of alternating semiconductor and contact, each with two interfaces and its own orientation of the contact, which takes the strain. The learned potential PET-MAD chose each cell's endings and arrangement. Our DFT code then relaxed all but the semiconductor's middle in r²SCAN (PAW, 480 eV). A barrier joins r²SCAN's Fermi level to the bulk's HSE06 band edges through the electrostatic potential in that middle, with spin–orbit coupling in the valence edge. It and the interface energy are means of the cell's two interfaces. The interface energy is against the bulk semiconductor and the strained contact, whose strain energy is the learned potential's, at the chemical potentials given, which are in the middle of any range that is left free, and against the pure element for any added atoms. That with no reservoir has each cell at the potentials that favour it least, of those that the two crystals allow. A relaxation has settled once its forces are under 0.12 eV/Å and the next step promises under 0.03 eV, or once they are under 0.35 eV/Å and two steps have gained under 0.03 eV.", "check_against_measurements": {"summary": "This method failed its comparison with measurements on such contacts. Against 47 published barriers of cleanly laid contacts on III–V crystals, nearly all pure metals and two on an antimony-covered face, it was 0.30 eV off (root mean square), and 0.19 eV too low on average. The difference between two contacts on one crystal was 0.22 eV off, which is worse than the 0.17 eV of predicting none, though the difference between two semiconductors under one metal did beat that. These compounds, the ordered alloys and interface energies are unchecked. So these values are this method's, and aren't known to be a real contact's.", "properties": {}}, "notes": ["every interface is clean and at 0 K; the search lets the outer 3 to 4 Å of each crystal mix, which for a reactive metal can take up most or all of the contact, as that may be only 11 Å thick", "the search is short and can miss the lowest arrangement, and the barriers have no image lowering or band bending", "the k-mesh is shifted to leave out the zone's centre, so states at a band's very edge aren't sampled; a negative barrier means that the Fermi level lies in the band, and its size is rough", "VASP supplied the band edges' small steps from the k-mesh to the true extrema, and the spin–orbit shift", "the comparison with measurements above has no II–VI crystal; in a separate one, electron barriers on ZnS, ZnTe and CdTe were nearly 0.4 eV too low"], "caution": "Some of these results are doubtful; see the notes after them.", "electron_barrier_eV": 1.75, "hole_barrier_eV": 0.66, "hse06_band_gap_eV": 2.41, "interface_energy_J_per_m2": 0.14, "interface_energy_with_no_reservoir_J_per_m2": 0.74, "values_are": "means over the cells", "cells_without_a_result": 0, "barrier_standard_error_eV": 0.28, "barrier_standard_error_is": "from these cells' scatter", "chemical_potentials_against_the_elements_eV": {"Be": -0.47, "Te": -0.47, "Zr": -0.4, "Ga": -0.81}, "cells": [{"contact_face": "(110)", "contact_strains_percent": [3.6, 0.0], "area_angstrom2": 80.1, "formula": "Be38Ga18Te47Zr42", "electron_barrier_eV": 2.02, "hole_barrier_eV": 0.39, "interface_energy_J_per_m2": 0.27, "rough_electron_barriers_at_the_semiconductors_upper_and_lower_faces_from_the_field_in_its_middle_eV": [1.24, 2.79], "k_mesh": [6, 2, 1], "largest_force_eV_per_angstrom": 0.168, "relaxation_settled": true, "thickest_mixed_layer_angstrom": 0.0, "contact_atoms": 60, "contact_atoms_over_3.6_angstrom_from_the_semiconductors": 42, "structure_from_the_learned_potential": {"lattice_angstrom": [[4.002, 4.002, 0.0], [-12.007, 8.005, 0.0], [-0.018, -3.068, 41.643]], "species": ["Zr", "Zr", "Zr", "Ga", "Ga", "Ga", "Ga", "Ga", "Ga", "Zr", "Zr", "Zr", "Zr", "Zr", "Zr", "Zr", "Zr", "Zr", "Te", "Te", "Te", "Te", "Te", "Be", "Be", "Be", "Te", "Te", "Te", "Te", "Te", "Be", "Be", "Be", "Be", "Be", "Te", "Te", "Te", "Te", "Te", "Be", "Be", "Be", "Be", "Be", "Te", "Te", "Te", "Te", "Te", "Be", "Be", "Be", "Be", "Be", "Te", "Te", "Te", "Te", "Te", "Be", "Be", "Be", "Be", "Be", "Te", "Te", "Te", "Te", "Te", "Be", "Be", "Be", "Be", "Be", "Te", "Te", "Te", "Te", "Te", "Be", "Be", "Be", "Be", "Be", "Te", "Te", "Te", "Te", "Te", "Be", "Be", "Be", "Be", "Be", "Te", "Te", "Te", "Te", "Te", "Te", "Te", "Zr", "Zr", "Zr", "Zr", "Zr", "Zr", "Zr", "Zr", "Zr", "Ga", "Ga", "Ga", "Ga", "Ga", "Ga", "Zr", "Zr", "Zr", "Zr", "Zr", "Zr", "Zr", "Zr", "Zr", "Zr", "Zr", "Zr", "Ga", "Ga", "Ga", "Ga", "Ga", "Ga", "Zr", "Zr", "Zr", "Zr", "Zr", "Zr", "Zr", "Zr", "Zr"], "cartesian_positions_angstrom": [[-7.598, 5.752, -16.488], [2.875, 2.96, -16.471], [-2.31, 4.384, -16.418], [0.866, 0.957, -15.665], [-5.598, 7.753, -15.66], [-2.965, 7.057, -15.639], [-1.71, 1.667, -15.595], [-8.347, 8.372, -15.577], [-0.294, 6.391, -15.56], [-6.302, 10.379, -14.7], [-5.01, 5.048, -14.705], [0.303, 3.692, -14.61], [3.283, 4.201, -13.431], [-4.013, 8.386, -13.435], [-7.038, 7.338, -13.345], [-9.753, 9.356, -13.344], [-1.895, 5.93, -13.313], [-2.647, 2.992, -13.294], [-4.49, 5.979, -11.93], [-7.384, 10.001, -11.9], [-0.033, 2.452, -11.885], [-0.171, 6.069, -11.102], [-7.93, 5.955, -11.001], [-5.958, 10.059, -9.701], [-5.94, 5.954, -9.659], [-2.446, 2.016, -9.375], [2.009, 3.885, -8.603], [-10.048, 8.107, -8.576], [-2.021, 4.112, -8.487], [-5.978, 8.015, -8.431], [-1.923, 7.941, -8.465], [0.022, 3.972, -7.133], [3.981, 4.02, -7.14], [-8.099, 8.002, -7.101], [-3.92, 8.025, -7.058], [-3.964, 4.0, -7.039], [-0.0, 1.993, -5.659], [-8.005, 6.018, -5.646], [-8.011, 10.011, -5.672], [0.004, 5.978, -5.642], [-3.997, 6.021, -5.636], [-6.004, 10.006, -4.245], [-2.001, 6.004, -4.245], [-6.004, 6.004, -4.245], [2.001, 2.001, -4.245], [-2.001, 2.001, -4.245], [-10.006, 8.005, -2.83], [-2.001, 8.005, -2.83], [-6.004, 8.005, -2.83], [2.001, 4.002, -2.83], [-2.001, 4.002, -2.83], [-4.002, 8.005, -1.415], [0.0, 4.002, -1.415], [-4.002, 4.002, -1.415], [-8.005, 8.005, -1.415], [4.002, 4.002, -1.415], [-8.005, 6.004, 0.0], [0.0, 6.004, 0.0], [-4.002, 6.004, 0.0], [-8.005, 10.006, 0.0], [0.0, 2.001, 0.0], [-2.001, 6.004, 1.415], [2.001, 2.001, 1.415], [-2.001, 2.001, 1.415], [-6.004, 6.004, 1.415], [-6.004, 10.006, 1.415], [-2.001, 8.005, 2.83], [2.001, 4.002, 2.83], [-2.001, 4.002, 2.83], [-6.004, 8.005, 2.83], [-10.006, 8.005, 2.83], [0.0, 4.002, 4.245], [-8.005, 8.005, 4.245], [4.002, 4.002, 4.245], [-4.002, 4.002, 4.245], [-4.002, 8.005, 4.245], [0.015, 5.992, 5.669], [-8.009, 10.01, 5.692], [0.014, 2.001, 5.687], [-4.008, 6.001, 5.628], [-8.026, 6.008, 5.664], [-6.0, 6.046, 6.998], [-2.026, 5.956, 7.003], [-1.978, 1.974, 7.102], [-6.017, 10.025, 7.115], [2.007, 2.017, 7.138], [-2.021, 8.005, 8.353], [-2.019, 4.025, 8.523], [-9.967, 8.004, 8.56], [-6.014, 7.952, 8.536], [2.001, 4.026, 8.582], [-4.081, 3.642, 9.643], [-3.962, 8.273, 9.683], [-11.96, 8.025, 10.002], [-0.025, 4.097, 10.022], [-8.004, 7.905, 10.063], [-0.088, 2.099, 11.302], [-7.719, 9.93, 11.335], [-0.515, 6.193, 11.415], [-7.72, 5.782, 11.433], [-4.136, 6.074, 12.851], [1.743, 4.343, 13.263], [-9.744, 7.96, 13.307], [-5.504, 8.979, 13.897], [-8.241, 10.584, 14.152], [-1.387, 4.67, 14.159], [0.39, 1.928, 14.214], [-4.48, 3.481, 14.192], [-6.734, 6.135, 14.266], [-3.549, 6.767, 15.585], [1.575, 5.339, 15.865], [-9.092, 7.925, 16.018], [-5.605, 4.744, 16.459], [-4.297, 9.322, 16.481], [-2.984, 4.078, 16.494], [-7.038, 9.915, 16.536], [-0.415, 3.306, 16.52], [2.198, 2.57, 16.569], [-1.011, 6.042, 17.369], [-6.246, 7.345, 17.426], [0.186, 0.587, 17.467], [-9.497, 6.5, 18.94], [-4.098, 5.264, 18.917], [1.204, 3.871, 18.919], [-3.208, 8.122, 18.88], [-1.953, 2.751, 18.914], [-8.621, 9.353, 18.944], [-6.337, 7.299, 20.421], [-1.018, 5.993, 20.383], [0.263, 0.611, 20.434], [-4.34, 9.303, 21.284], [-3.008, 3.987, 21.281], [2.275, 2.615, 21.288], [-7.049, 9.945, 21.311], [-5.666, 4.652, 21.293], [-0.363, 3.311, 21.284], [-9.064, 7.948, 22.18], [-3.66, 6.654, 22.181], [1.639, 5.304, 22.191], [-8.17, 11.196, 23.648], [-6.811, 5.875, 23.672], [-1.417, 4.552, 23.662], [-5.911, 8.733, 23.673], [-4.569, 3.417, 23.648], [0.695, 2.052, 23.665]]}, "structure_relaxed_in_r2scan": {"lattice_angstrom": [[4.002, 4.002, 0.0], [-12.007, 8.005, 0.0], [-0.006, -3.06, 41.583]], "species": ["Zr", "Zr", "Zr", "Ga", "Ga", "Ga", "Ga", "Ga", "Ga", "Zr", "Zr", "Zr", "Zr", "Zr", "Zr", "Zr", "Zr", "Zr", "Te", "Te", "Te", "Te", "Te", "Be", "Be", "Be", "Te", "Te", "Te", "Te", "Te", "Be", "Be", "Be", "Be", "Be", "Te", "Te", "Te", "Te", "Te", "Be", "Be", "Be", "Be", "Be", "Te", "Te", "Te", "Te", "Te", "Be", "Be", "Be", "Be", "Be", "Te", "Te", "Te", "Te", "Te", "Be", "Be", "Be", "Be", "Be", "Te", "Te", "Te", "Te", "Te", "Be", "Be", "Be", "Be", "Be", "Te", "Te", "Te", "Te", "Te", "Be", "Be", "Be", "Be", "Be", "Te", "Te", "Te", "Te", "Te", "Be", "Be", "Be", "Be", "Be", "Te", "Te", "Te", "Te", "Te", "Te", "Te", "Zr", "Zr", "Zr", "Zr", "Zr", "Zr", "Zr", "Zr", "Zr", "Ga", "Ga", "Ga", "Ga", "Ga", "Ga", "Zr", "Zr", "Zr", "Zr", "Zr", "Zr", "Zr", "Zr", "Zr", "Zr", "Zr", "Zr", "Ga", "Ga", "Ga", "Ga", "Ga", "Ga", "Zr", "Zr", "Zr", "Zr", "Zr", "Zr", "Zr", "Zr", "Zr"], "cartesian_positions_angstrom": [[-7.606, 5.713, -16.495], [2.932, 2.972, -16.499], [-2.308, 4.364, -16.439], [0.915, 0.967, -15.709], [-5.595, 7.718, -15.681], [-2.963, 7.031, -15.64], [-1.707, 1.661, -15.63], [-8.329, 8.35, -15.612], [-0.29, 6.368, -15.597], [-6.344, 10.353, -14.775], [-4.986, 5.027, -14.801], [0.33, 3.665, -14.723], [3.339, 4.198, -13.496], [-4.033, 8.408, -13.45], [-6.96, 7.332, -13.328], [-9.728, 9.348, -13.38], [-1.87, 5.858, -13.35], [-2.645, 2.973, -13.327], [-4.507, 5.944, -12.001], [-7.378, 10.024, -11.93], [-0.012, 2.504, -11.939], [-0.202, 6.143, -11.098], [-7.947, 5.948, -11.002], [-5.956, 10.058, -9.693], [-5.984, 5.952, -9.658], [-2.475, 2.027, -9.341], [1.988, 3.904, -8.555], [-10.056, 8.1, -8.549], [-2.018, 4.113, -8.448], [-5.986, 8.009, -8.432], [-1.931, 7.941, -8.442], [0.01, 3.978, -7.092], [3.971, 4.023, -7.118], [-8.1, 8.002, -7.086], [-3.939, 8.02, -7.045], [-3.972, 4.003, -7.019], [-0.001, 1.993, -5.648], [-8.005, 6.017, -5.644], [-8.014, 10.012, -5.668], [0.003, 5.985, -5.628], [-3.999, 6.02, -5.629], [-6.004, 10.006, -4.245], [-2.001, 6.004, -4.245], [-6.004, 6.004, -4.245], [2.001, 2.001, -4.245], [-2.001, 2.001, -4.245], [-10.006, 8.005, -2.83], [-2.001, 8.005, -2.83], [-6.004, 8.005, -2.83], [2.001, 4.002, -2.83], [-2.001, 4.002, -2.83], [-4.002, 8.005, -1.415], [0.0, 4.002, -1.415], [-4.002, 4.002, -1.415], [-8.005, 8.005, -1.415], [4.002, 4.002, -1.415], [-8.005, 6.004, 0.0], [0.0, 6.004, 0.0], [-4.002, 6.004, 0.0], [-8.005, 10.006, 0.0], [0.0, 2.001, 0.0], [-2.001, 6.004, 1.415], [2.001, 2.001, 1.415], [-2.001, 2.001, 1.415], [-6.004, 6.004, 1.415], [-6.004, 10.006, 1.415], [-2.001, 8.005, 2.83], [2.001, 4.002, 2.83], [-2.001, 4.002, 2.83], [-6.004, 8.005, 2.83], [-10.006, 8.005, 2.83], [0.0, 4.002, 4.245], [-8.005, 8.005, 4.245], [4.002, 4.002, 4.245], [-4.002, 4.002, 4.245], [-4.002, 8.005, 4.245], [0.01, 5.995, 5.674], [-8.011, 10.012, 5.695], [0.011, 2.002, 5.689], [-4.01, 6.006, 5.63], [-8.03, 6.011, 5.671], [-5.999, 6.054, 7.001], [-2.028, 5.961, 7.009], [-1.984, 1.975, 7.096], [-6.021, 10.035, 7.115], [2.003, 2.021, 7.136], [-2.014, 8.021, 8.362], [-2.015, 4.025, 8.517], [-9.979, 8.013, 8.562], [-6.014, 7.962, 8.544], [1.989, 4.031, 8.578], [-4.071, 3.655, 9.666], [-3.958, 8.293, 9.695], [-11.98, 8.04, 9.992], [-0.025, 4.104, 10.015], [-8.015, 7.921, 10.049], [-0.151, 2.118, 11.31], [-7.759, 9.948, 11.33], [-0.572, 6.181, 11.402], [-7.779, 5.816, 11.452], [-4.101, 6.072, 12.91], [1.698, 4.322, 13.216], [-9.798, 8.003, 13.227], [-5.466, 8.976, 13.986], [-8.248, 10.587, 14.153], [-1.41, 4.689, 14.153], [0.358, 1.919, 14.22], [-4.406, 3.424, 14.225], [-6.757, 6.19, 14.273], [-3.577, 6.742, 15.682], [1.609, 5.311, 15.868], [-9.05, 7.926, 15.939], [-5.604, 4.718, 16.445], [-4.283, 9.328, 16.541], [-2.951, 4.065, 16.528], [-6.981, 9.921, 16.513], [-0.4, 3.315, 16.528], [2.201, 2.554, 16.546], [-0.973, 6.039, 17.374], [-6.266, 7.322, 17.43], [0.219, 0.586, 17.448], [-9.472, 6.499, 18.91], [-4.096, 5.232, 18.889], [1.208, 3.846, 18.889], [-3.161, 8.098, 18.866], [-1.917, 2.73, 18.906], [-8.557, 9.374, 18.91], [-6.316, 7.291, 20.375], [-0.995, 5.976, 20.352], [0.29, 0.598, 20.381], [-4.323, 9.294, 21.225], [-2.997, 3.974, 21.231], [2.292, 2.607, 21.225], [-7.018, 9.941, 21.279], [-5.644, 4.644, 21.27], [-0.341, 3.29, 21.267], [-9.027, 7.945, 22.128], [-3.64, 6.643, 22.134], [1.657, 5.301, 22.153], [-8.158, 11.174, 23.582], [-6.795, 5.855, 23.605], [-1.43, 4.537, 23.59], [-5.873, 8.727, 23.595], [-4.534, 3.403, 23.593], [0.756, 2.039, 23.593]]}}, {"contact_face": "(110)", "contact_strains_percent": [4.2, -0.5], "area_angstrom2": 80.1, "formula": "Be39Ga18Te46Zr42", "electron_barrier_eV": 2.04, "hole_barrier_eV": 0.37, "interface_energy_J_per_m2": 0.25, "rough_electron_barriers_at_the_semiconductors_upper_and_lower_faces_from_the_field_in_its_middle_eV": [2.11, 1.97], "k_mesh": [6, 2, 1], "largest_force_eV_per_angstrom": 0.035, "relaxation_settled": true, "thickest_mixed_layer_angstrom": 1.8, "contact_atoms": 60, "contact_atoms_over_3.6_angstrom_from_the_semiconductors": 40, "structure_from_the_learned_potential": {"lattice_angstrom": [[4.002, 4.002, 0.0], [-12.007, 8.005, 0.0], [-2.956, 0.955, 41.554]], "species": ["Zr", "Zr", "Zr", "Ga", "Ga", "Ga", "Ga", "Ga", "Ga", "Zr", "Zr", "Zr", "Be", "Zr", "Zr", "Zr", "Te", "Zr", "Zr", "Te", "Te", "Te", "Te", "Te", "Be", "Be", "Be", "Be", "Te", "Te", "Te", "Te", "Te", "Be", "Be", "Be", "Be", "Be", "Te", "Te", "Te", "Te", "Te", "Be", "Be", "Be", "Be", "Be", "Te", "Te", "Te", "Te", "Te", "Be", "Be", "Be", "Be", "Be", "Te", "Te", "Te", "Te", "Te", "Be", "Be", "Be", "Be", "Be", "Te", "Te", "Te", "Te", "Te", "Be", "Be", "Be", "Be", "Be", "Te", "Te", "Te", "Te", "Te", "Be", "Be", "Be", "Be", "Be", "Te", "Te", "Te", "Te", "Te", "Be", "Be", "Be", "Te", "Te", "Te", "Zr", "Te", "Te", "Be", "Zr", "Zr", "Zr", "Zr", "Zr", "Zr", "Zr", "Zr", "Zr", "Ga", "Ga", "Ga", "Ga", "Ga", "Ga", "Zr", "Zr", "Zr", "Zr", "Zr", "Zr", "Zr", "Zr", "Zr", "Zr", "Zr", "Zr", "Ga", "Ga", "Ga", "Ga", "Ga", "Ga", "Zr", "Zr", "Zr", "Zr", "Zr", "Zr", "Zr", "Zr", "Zr"], "cartesian_positions_angstrom": [[-9.371, 6.49, -17.291], [-3.99, 5.074, -17.132], [1.321, 3.737, -16.846], [-6.737, 5.722, -16.642], [-4.604, 7.791, -16.317], [-1.476, 4.321, -16.043], [-7.866, 11.096, -16.074], [-3.366, 2.46, -15.987], [-9.925, 9.056, -16.066], [-2.058, 6.983, -15.413], [-7.209, 8.322, -15.438], [-0.674, 1.716, -15.236], [-8.462, 5.732, -15.04], [0.126, 4.708, -13.871], [2.547, 2.75, -13.848], [-3.304, 4.286, -13.762], [-6.092, 5.46, -13.968], [-9.939, 7.37, -13.693], [-4.674, 7.93, -13.249], [-7.463, 9.03, -12.615], [0.228, 1.395, -12.507], [0.151, 6.151, -11.418], [-3.867, 5.935, -11.301], [-8.229, 5.92, -11.206], [-6.011, 5.984, -9.988], [-1.892, 6.073, -9.922], [-2.309, 2.014, -9.575], [-5.709, 9.998, -9.382], [2.035, 3.944, -8.603], [-10.056, 8.11, -8.551], [-5.991, 4.024, -8.499], [-1.913, 4.083, -8.489], [-6.073, 7.89, -8.429], [3.988, 4.021, -7.116], [0.127, 4.009, -7.089], [-3.968, 4.029, -7.075], [-4.013, 7.981, -7.059], [-8.137, 7.989, -7.056], [0.004, 2.012, -5.664], [-8.017, 5.979, -5.65], [-8.013, 10.01, -5.666], [0.012, 6.021, -5.672], [-3.992, 5.999, -5.65], [-6.004, 10.006, -4.245], [-2.001, 6.004, -4.245], [-6.004, 6.004, -4.245], [2.001, 2.001, -4.245], [-2.001, 2.001, -4.245], [-10.006, 8.005, -2.83], [-2.001, 8.005, -2.83], [-6.004, 8.005, -2.83], [2.001, 4.002, -2.83], [-2.001, 4.002, -2.83], [-4.002, 8.005, -1.415], [0.0, 4.002, -1.415], [-4.002, 4.002, -1.415], [-8.005, 8.005, -1.415], [4.002, 4.002, -1.415], [-8.005, 6.004, 0.0], [0.0, 6.004, 0.0], [-4.002, 6.004, 0.0], [-8.005, 10.006, 0.0], [0.0, 2.001, 0.0], [-2.001, 6.004, 1.415], [2.001, 2.001, 1.415], [-2.001, 2.001, 1.415], [-6.004, 6.004, 1.415], [-6.004, 10.006, 1.415], [-2.001, 8.005, 2.83], [2.001, 4.002, 2.83], [-2.001, 4.002, 2.83], [-6.004, 8.005, 2.83], [-10.006, 8.005, 2.83], [0.0, 4.002, 4.245], [-8.005, 8.005, 4.245], [4.002, 4.002, 4.245], [-4.002, 4.002, 4.245], [-4.002, 8.005, 4.245], [0.027, 6.007, 5.64], [-8.004, 9.991, 5.683], [0.027, 1.989, 5.66], [-4.036, 6.007, 5.639], [-8.036, 6.014, 5.659], [-2.013, 6.166, 6.972], [-1.969, 1.964, 7.025], [-9.99, 9.831, 7.109], [-6.057, 6.14, 7.141], [-6.008, 9.91, 7.205], [-1.942, 4.086, 8.344], [-2.165, 8.041, 8.441], [2.052, 3.937, 8.447], [-6.056, 8.004, 8.637], [-9.947, 7.936, 8.652], [-4.078, 4.08, 9.473], [0.053, 4.0, 9.714], [4.013, 3.979, 9.855], [0.16, 6.188, 11.036], [-4.145, 5.906, 11.088], [-0.074, 2.045, 11.21], [-1.805, 4.347, 11.923], [-8.071, 6.203, 12.097], [-8.145, 10.571, 12.165], [-5.862, 5.737, 12.713], [-4.56, 3.662, 13.576], [-2.424, 1.622, 13.62], [-3.646, 7.061, 13.621], [-6.233, 8.71, 13.414], [-9.521, 8.247, 13.526], [0.733, 2.639, 13.839], [-1.618, 4.622, 14.923], [-6.949, 5.957, 14.978], [-8.327, 11.39, 15.015], [-4.23, 5.363, 15.872], [-9.708, 6.583, 15.726], [-7.687, 8.632, 15.748], [-0.945, 2.028, 15.99], [-2.202, 7.342, 15.953], [1.108, 4.124, 16.055], [-4.962, 7.996, 16.682], [-10.289, 9.31, 16.722], [-3.584, 2.727, 16.841], [-2.654, 5.719, 18.314], [2.727, 4.423, 18.345], [-8.031, 6.986, 18.144], [-5.86, 4.999, 18.274], [-0.569, 3.658, 18.315], [-7.235, 10.295, 18.181], [-3.604, 2.701, 19.818], [-10.288, 9.354, 19.704], [-4.935, 7.996, 19.687], [-4.256, 5.349, 20.683], [1.043, 4.034, 20.683], [-9.588, 6.669, 20.561], [-2.283, 7.331, 20.671], [-0.928, 2.063, 20.694], [-7.608, 8.645, 20.485], [-6.93, 5.996, 21.465], [-1.608, 4.701, 21.63], [-8.265, 11.347, 21.402], [-4.702, 3.712, 23.093], [0.703, 2.432, 23.046], [-5.982, 8.914, 22.851], [-3.902, 6.917, 23.078], [-2.545, 1.686, 23.076], [-9.16, 8.42, 22.861]]}, "structure_relaxed_in_r2scan": {"lattice_angstrom": [[4.002, 4.002, 0.0], [-12.007, 8.005, 0.0], [-2.921, 0.964, 41.474]], "species": ["Zr", "Zr", "Zr", "Ga", "Ga", "Ga", "Ga", "Ga", "Ga", "Zr", "Zr", "Zr", "Be", "Zr", "Zr", "Zr", "Te", "Zr", "Zr", "Te", "Te", "Te", "Te", "Te", "Be", "Be", "Be", "Be", "Te", "Te", "Te", "Te", "Te", "Be", "Be", "Be", "Be", "Be", "Te", "Te", "Te", "Te", "Te", "Be", "Be", "Be", "Be", "Be", "Te", "Te", "Te", "Te", "Te", "Be", "Be", "Be", "Be", "Be", "Te", "Te", "Te", "Te", "Te", "Be", "Be", "Be", "Be", "Be", "Te", "Te", "Te", "Te", "Te", "Be", "Be", "Be", "Be", "Be", "Te", "Te", "Te", "Te", "Te", "Be", "Be", "Be", "Be", "Be", "Te", "Te", "Te", "Te", "Te", "Be", "Be", "Be", "Te", "Te", "Te", "Zr", "Te", "Te", "Be", "Zr", "Zr", "Zr", "Zr", "Zr", "Zr", "Zr", "Zr", "Zr", "Ga", "Ga", "Ga", "Ga", "Ga", "Ga", "Zr", "Zr", "Zr", "Zr", "Zr", "Zr", "Zr", "Zr", "Zr", "Zr", "Zr", "Zr", "Ga", "Ga", "Ga", "Ga", "Ga", "Ga", "Zr", "Zr", "Zr", "Zr", "Zr", "Zr", "Zr", "Zr", "Zr"], "cartesian_positions_angstrom": [[-9.366, 6.475, -17.259], [-3.978, 5.042, -17.12], [1.306, 3.7, -16.895], [-6.708, 5.724, -16.558], [-4.632, 7.754, -16.276], [-1.445, 4.286, -16.08], [-7.871, 11.116, -16.1], [-3.346, 2.422, -16.008], [-9.963, 9.067, -16.081], [-2.038, 6.925, -15.449], [-7.258, 8.376, -15.506], [-0.692, 1.702, -15.294], [-8.454, 5.736, -14.999], [0.162, 4.628, -13.849], [2.556, 2.769, -13.848], [-3.25, 4.283, -13.756], [-6.108, 5.357, -13.937], [-9.964, 7.413, -13.732], [-4.721, 7.913, -13.235], [-7.451, 9.001, -12.673], [0.178, 1.546, -12.546], [0.106, 6.139, -11.426], [-3.867, 5.954, -11.295], [-8.242, 5.96, -11.208], [-6.025, 5.983, -9.945], [-1.904, 6.075, -9.901], [-2.321, 2.014, -9.587], [-5.714, 9.999, -9.376], [2.03, 3.942, -8.608], [-10.06, 8.107, -8.525], [-5.991, 4.026, -8.487], [-1.918, 4.071, -8.492], [-6.074, 7.899, -8.418], [3.979, 4.02, -7.107], [0.12, 4.001, -7.088], [-3.967, 4.025, -7.066], [-4.013, 7.986, -7.045], [-8.133, 7.993, -7.042], [0.004, 2.01, -5.663], [-8.016, 5.986, -5.646], [-8.017, 10.014, -5.663], [0.012, 6.014, -5.674], [-3.992, 6.0, -5.649], [-6.004, 10.006, -4.245], [-2.001, 6.004, -4.245], [-6.004, 6.004, -4.245], [2.001, 2.001, -4.245], [-2.001, 2.001, -4.245], [-10.006, 8.005, -2.83], [-2.001, 8.005, -2.83], [-6.004, 8.005, -2.83], [2.001, 4.002, -2.83], [-2.001, 4.002, -2.83], [-4.002, 8.005, -1.415], [0.0, 4.002, -1.415], [-4.002, 4.002, -1.415], [-8.005, 8.005, -1.415], [4.002, 4.002, -1.415], [-8.005, 6.004, 0.0], [0.0, 6.004, 0.0], [-4.002, 6.004, 0.0], [-8.005, 10.006, 0.0], [0.0, 2.001, 0.0], [-2.001, 6.004, 1.415], [2.001, 2.001, 1.415], [-2.001, 2.001, 1.415], [-6.004, 6.004, 1.415], [-6.004, 10.006, 1.415], [-2.001, 8.005, 2.83], [2.001, 4.002, 2.83], [-2.001, 4.002, 2.83], [-6.004, 8.005, 2.83], [-10.006, 8.005, 2.83], [0.0, 4.002, 4.245], [-8.005, 8.005, 4.245], [4.002, 4.002, 4.245], [-4.002, 4.002, 4.245], [-4.002, 8.005, 4.245], [0.018, 6.011, 5.634], [-8.003, 9.989, 5.685], [0.022, 1.986, 5.662], [-4.039, 6.009, 5.634], [-8.042, 6.013, 5.667], [-2.017, 6.153, 6.964], [-1.982, 1.972, 7.016], [-9.998, 9.83, 7.102], [-6.047, 6.107, 7.112], [-6.013, 9.928, 7.188], [-1.964, 4.096, 8.352], [-2.151, 8.034, 8.428], [2.01, 3.935, 8.429], [-6.098, 7.99, 8.593], [-9.951, 7.938, 8.664], [-4.079, 4.063, 9.495], [0.028, 4.02, 9.717], [3.972, 4.063, 9.783], [0.141, 6.186, 11.069], [-4.15, 5.975, 11.036], [-0.151, 2.074, 11.214], [-1.872, 4.394, 11.876], [-8.149, 5.777, 12.011], [-8.365, 10.557, 12.259], [-5.925, 6.021, 12.618], [-4.548, 3.719, 13.572], [-2.41, 1.645, 13.637], [-3.76, 7.034, 13.674], [-6.236, 8.892, 13.7], [-9.25, 8.131, 13.68], [0.84, 2.408, 13.818], [-1.57, 4.657, 14.933], [-6.887, 6.046, 14.959], [-8.165, 11.461, 15.037], [-4.224, 5.352, 15.898], [-9.613, 6.622, 15.956], [-7.627, 8.67, 15.996], [-0.89, 2.037, 15.987], [-2.173, 7.396, 15.91], [1.161, 4.094, 15.98], [-4.878, 8.008, 16.75], [-10.21, 9.397, 16.802], [-3.539, 2.725, 16.766], [-2.596, 5.727, 18.254], [2.736, 4.419, 18.336], [-7.935, 7.016, 18.258], [-5.832, 4.981, 18.276], [-0.523, 3.7, 18.275], [-7.222, 10.305, 18.284], [-3.565, 2.693, 19.747], [-10.241, 9.362, 19.724], [-4.892, 7.994, 19.717], [-4.223, 5.339, 20.626], [1.08, 4.04, 20.644], [-9.552, 6.667, 20.583], [-2.234, 7.337, 20.627], [-0.888, 2.084, 20.629], [-7.556, 8.67, 20.556], [-6.893, 5.995, 21.475], [-1.58, 4.707, 21.548], [-8.223, 11.395, 21.428], [-4.616, 3.694, 22.999], [0.714, 2.449, 22.99], [-5.899, 8.936, 22.855], [-3.849, 6.914, 23.005], [-2.518, 1.714, 22.98], [-9.15, 8.39, 22.852]]}}, {"contact_face": "(001)", "contact_strains_percent": [-5.6, -5.6], "area_angstrom2": 80.1, "formula": "Be40Ga16Te47Zr38", "electron_barrier_eV": 1.18, "hole_barrier_eV": 1.22, "interface_energy_J_per_m2": -0.09, "k_mesh": [4, 4, 1], "largest_force_eV_per_angstrom": 0.103, "relaxation_settled": true, "thickest_mixed_layer_angstrom": 0.6, "contact_atoms": 54, "contact_atoms_over_3.6_angstrom_from_the_semiconductors": 30, "structure_from_the_learned_potential": {"lattice_angstrom": [[4.002, 8.005, 0.0], [-8.005, 4.002, 0.0], [1.956, 2.02, 38.808]], "species": ["Zr", "Zr", "Zr", "Zr", "Zr", "Zr", "Zr", "Zr", "Ga", "Ga", "Ga", "Ga", "Te", "Zr", "Zr", "Zr", "Zr", "Zr", "Zr", "Zr", "Te", "Te", "Te", "Te", "Te", "Be", "Be", "Be", "Be", "Be", "Te", "Te", "Te", "Te", "Te", "Be", "Be", "Be", "Be", "Be", "Te", "Te", "Te", "Te", "Te", "Be", "Be", "Be", "Be", "Be", "Te", "Te", "Te", "Te", "Te", "Be", "Be", "Be", "Be", "Be", "Te", "Te", "Te", "Te", "Te", "Be", "Be", "Be", "Be", "Be", "Te", "Te", "Te", "Te", "Te", "Be", "Be", "Be", "Be", "Be", "Te", "Te", "Te", "Te", "Te", "Be", "Be", "Be", "Be", "Be", "Te", "Te", "Te", "Te", "Te", "Be", "Be", "Be", "Be", "Be", "Te", "Te", "Te", "Te", "Te", "Zr", "Zr", "Zr", "Zr", "Zr", "Zr", "Zr", "Te", "Ga", "Ga", "Ga", "Ga", "Zr", "Zr", "Zr", "Zr", "Zr", "Zr", "Zr", "Zr", "Ga", "Ga", "Ga", "Ga", "Zr", "Zr", "Zr", "Zr", "Zr", "Zr", "Zr", "Zr", "Ga", "Ga", "Ga", "Ga"], "cartesian_positions_angstrom": [[-3.846, 6.403, -16.618], [-6.319, 4.232, -16.594], [-0.204, 9.663, -16.546], [-3.708, 9.753, -16.56], [-1.557, 3.817, -16.521], [-0.22, 6.24, -16.517], [2.224, 8.37, -16.457], [1.806, 3.691, -16.474], [-2.023, 7.772, -15.215], [0.05, 1.977, -15.15], [-3.854, 4.164, -15.113], [2.028, 6.055, -14.824], [-1.954, 10.424, -14.204], [-5.674, 5.593, -13.658], [-2.262, 2.44, -13.65], [0.222, 7.905, -13.644], [0.428, 4.231, -13.609], [-2.196, 5.625, -13.598], [-4.21, 8.287, -13.608], [3.627, 7.787, -13.557], [0.035, 2.001, -11.524], [-0.04, 6.042, -11.338], [-4.014, 6.223, -11.333], [0.079, 9.908, -11.295], [-4.065, 10.033, -11.222], [-1.995, 10.012, -9.946], [-6.043, 6.014, -9.906], [-1.984, 1.95, -9.883], [-1.992, 6.019, -9.888], [1.99, 6.002, -9.832], [-1.99, 3.991, -8.529], [-5.988, 4.01, -8.533], [-1.995, 8.022, -8.497], [1.961, 3.99, -8.484], [2.021, 7.996, -8.455], [-3.993, 4.008, -7.092], [-4.004, 8.002, -7.08], [-7.978, 3.993, -7.062], [-0.002, 8.019, -7.058], [-0.022, 4.002, -7.054], [-0.002, 10.02, -5.67], [-3.999, 6.001, -5.678], [-3.996, 9.996, -5.668], [-0.001, 1.995, -5.664], [-0.002, 6.008, -5.665], [2.001, 6.004, -4.245], [-2.001, 2.001, -4.245], [-2.001, 6.004, -4.245], [-2.001, 10.006, -4.245], [-6.004, 6.004, -4.245], [2.001, 8.005, -2.83], [-2.001, 4.002, -2.83], [-2.001, 8.005, -2.83], [-6.004, 4.002, -2.83], [-6.004, 8.005, -2.83], [-4.002, 8.005, -1.415], [0.0, 0.0, -1.415], [0.0, 4.002, -1.415], [0.0, 8.005, -1.415], [-4.002, 4.002, -1.415], [-4.002, 10.006, 0.0], [0.0, 2.001, 0.0], [0.0, 6.004, 0.0], [0.0, 10.006, 0.0], [-4.002, 6.004, 0.0], [-2.001, 6.004, 1.415], [-2.001, 10.006, 1.415], [-6.004, 6.004, 1.415], [2.001, 6.004, 1.415], [-2.001, 2.001, 1.415], [-2.001, 8.005, 2.83], [-6.004, 4.002, 2.83], [-6.004, 8.005, 2.83], [2.001, 8.005, 2.83], [-2.001, 4.002, 2.83], [0.0, 4.002, 4.245], [0.0, 8.005, 4.245], [-4.002, 4.002, 4.245], [-4.002, 8.005, 4.245], [4.002, 8.005, 4.245], [-0.015, 5.999, 5.668], [0.006, 10.003, 5.662], [-4.002, 6.005, 5.676], [-4.008, 10.002, 5.663], [0.009, 2.005, 5.667], [-2.001, 9.98, 7.054], [1.986, 6.0, 7.059], [-1.992, 2.027, 7.064], [-6.001, 6.001, 7.082], [-2.008, 6.009, 7.092], [2.007, 8.021, 8.452], [-5.993, 3.957, 8.481], [1.982, 4.006, 8.496], [-1.991, 8.009, 8.527], [-2.013, 4.013, 8.532], [-4.003, 11.99, 9.829], [0.048, 8.023, 9.885], [-4.019, 8.014, 9.888], [-4.019, 3.961, 9.909], [-0.01, 4.008, 9.947], [-0.023, 1.931, 11.219], [0.108, 6.078, 11.293], [-4.217, 5.989, 11.329], [-4.04, 9.962, 11.337], [-4.001, 2.025, 11.519], [-1.781, 1.621, 13.554], [-3.626, 7.802, 13.596], [-6.283, 5.787, 13.606], [-2.232, 10.431, 13.605], [2.099, 6.213, 13.643], [-3.593, 4.328, 13.654], [-0.434, 7.744, 13.646], [-0.411, 4.046, 14.199], [3.95, 8.029, 14.825], [-2.159, 6.146, 15.108], [-3.971, 2.052, 15.146], [-5.769, 7.976, 15.221], [-5.691, 3.804, 16.466], [1.636, 8.225, 16.455], [-4.234, 9.779, 16.514], [-1.81, 8.443, 16.51], [0.338, 5.791, 16.545], [0.251, 2.293, 16.562], [-2.223, 3.681, 16.596], [-4.397, 6.15, 16.612], [-4.007, 2.03, 17.852], [2.002, 4.028, 17.874], [-0.027, 0.035, 18.074], [-2.006, 6.058, 18.018], [-2.357, 10.242, 19.379], [-0.35, 4.255, 19.399], [-3.788, 4.373, 19.426], [2.195, 6.37, 19.395], [-0.224, 7.693, 19.394], [-6.216, 5.683, 19.43], [-1.673, 1.83, 19.403], [-3.67, 7.816, 19.39], [-0.015, 0.035, 20.734], [-1.985, 6.032, 20.791], [-4.014, 2.015, 20.935], [1.986, 4.027, 20.953]]}, "structure_relaxed_in_r2scan": {"lattice_angstrom": [[4.002, 8.005, 0.0], [-8.005, 4.002, 0.0], [1.961, 2.006, 38.752]], "species": ["Zr", "Zr", "Zr", "Zr", "Zr", "Zr", "Zr", "Zr", "Ga", "Ga", "Ga", "Ga", "Te", "Zr", "Zr", "Zr", "Zr", "Zr", "Zr", "Zr", "Te", "Te", "Te", "Te", "Te", "Be", "Be", "Be", "Be", "Be", "Te", "Te", "Te", "Te", "Te", "Be", "Be", "Be", "Be", "Be", "Te", "Te", "Te", "Te", "Te", "Be", "Be", "Be", "Be", "Be", "Te", "Te", "Te", "Te", "Te", "Be", "Be", "Be", "Be", "Be", "Te", "Te", "Te", "Te", "Te", "Be", "Be", "Be", "Be", "Be", "Te", "Te", "Te", "Te", "Te", "Be", "Be", "Be", "Be", "Be", "Te", "Te", "Te", "Te", "Te", "Be", "Be", "Be", "Be", "Be", "Te", "Te", "Te", "Te", "Te", "Be", "Be", "Be", "Be", "Be", "Te", "Te", "Te", "Te", "Te", "Zr", "Zr", "Zr", "Zr", "Zr", "Zr", "Zr", "Te", "Ga", "Ga", "Ga", "Ga", "Zr", "Zr", "Zr", "Zr", "Zr", "Zr", "Zr", "Zr", "Ga", "Ga", "Ga", "Ga", "Zr", "Zr", "Zr", "Zr", "Zr", "Zr", "Zr", "Zr", "Ga", "Ga", "Ga", "Ga"], "cartesian_positions_angstrom": [[-3.85, 6.433, -16.524], [-6.352, 4.252, -16.594], [-0.185, 9.652, -16.552], [-3.684, 9.784, -16.542], [-1.576, 3.825, -16.544], [-0.27, 6.228, -16.45], [2.22, 8.371, -16.477], [1.824, 3.677, -16.458], [-2.0, 7.851, -15.142], [0.014, 1.999, -15.169], [-3.871, 4.12, -15.111], [2.043, 6.051, -14.878], [-1.88, 10.466, -14.214], [-5.683, 5.653, -13.696], [-2.251, 2.418, -13.631], [0.303, 7.855, -13.641], [0.392, 4.264, -13.633], [-2.234, 5.639, -13.594], [-4.255, 8.274, -13.626], [3.675, 7.763, -13.574], [0.028, 2.018, -11.513], [-0.073, 6.027, -11.326], [-4.022, 6.176, -11.317], [0.098, 9.917, -11.275], [-4.056, 10.026, -11.225], [-1.985, 9.989, -9.94], [-6.046, 6.01, -9.92], [-1.971, 1.955, -9.885], [-2.018, 6.02, -9.88], [1.985, 5.995, -9.848], [-1.995, 3.991, -8.513], [-5.992, 4.002, -8.527], [-1.998, 8.014, -8.479], [1.961, 3.986, -8.48], [2.023, 7.992, -8.455], [-3.999, 4.002, -7.094], [-4.009, 7.998, -7.08], [-7.98, 3.986, -7.07], [0.003, 8.013, -7.062], [-0.02, 4.0, -7.06], [-0.002, 10.015, -5.66], [-4.002, 5.998, -5.667], [-3.998, 9.995, -5.657], [-0.001, 1.993, -5.658], [-0.002, 6.005, -5.655], [2.001, 6.004, -4.245], [-2.001, 2.001, -4.245], [-2.001, 6.004, -4.245], [-2.001, 10.006, -4.245], [-6.004, 6.004, -4.245], [2.001, 8.005, -2.83], [-2.001, 4.002, -2.83], [-2.001, 8.005, -2.83], [-6.004, 4.002, -2.83], [-6.004, 8.005, -2.83], [-4.002, 8.005, -1.415], [0.0, 0.0, -1.415], [0.0, 4.002, -1.415], [0.0, 8.005, -1.415], [-4.002, 4.002, -1.415], [-4.002, 10.006, 0.0], [0.0, 2.001, 0.0], [0.0, 6.004, 0.0], [0.0, 10.006, 0.0], [-4.002, 6.004, 0.0], [-2.001, 6.004, 1.415], [-2.001, 10.006, 1.415], [-6.004, 6.004, 1.415], [2.001, 6.004, 1.415], [-2.001, 2.001, 1.415], [-2.001, 8.005, 2.83], [-6.004, 4.002, 2.83], [-6.004, 8.005, 2.83], [2.001, 8.005, 2.83], [-2.001, 4.002, 2.83], [0.0, 4.002, 4.245], [0.0, 8.005, 4.245], [-4.002, 4.002, 4.245], [-4.002, 8.005, 4.245], [4.002, 8.005, 4.245], [-0.008, 6.001, 5.66], [0.009, 10.005, 5.658], [-3.996, 6.003, 5.668], [-4.003, 10.004, 5.656], [0.011, 2.005, 5.658], [-1.998, 9.986, 7.061], [1.993, 6.005, 7.063], [-1.984, 2.025, 7.071], [-5.996, 5.995, 7.08], [-1.999, 6.004, 7.095], [2.017, 8.025, 8.456], [-5.984, 3.96, 8.483], [1.992, 4.004, 8.479], [-1.986, 8.009, 8.511], [-1.998, 4.013, 8.532], [-3.991, 11.99, 9.85], [0.049, 8.035, 9.885], [-4.016, 7.986, 9.873], [-4.006, 3.96, 9.925], [0.02, 4.017, 9.946], [-0.017, 1.944, 11.231], [0.094, 6.104, 11.279], [-4.171, 5.987, 11.316], [-4.018, 9.927, 11.322], [-4.016, 2.024, 11.517], [-1.754, 1.676, 13.583], [-3.643, 7.769, 13.598], [-6.266, 5.75, 13.637], [-2.263, 10.398, 13.632], [2.165, 6.307, 13.642], [-3.651, 4.323, 13.69], [-0.408, 7.754, 13.641], [-0.459, 4.128, 14.215], [3.964, 8.038, 14.884], [-2.126, 6.138, 15.114], [-4.005, 2.023, 15.17], [-5.849, 8.01, 15.152], [-5.672, 3.829, 16.482], [1.637, 8.23, 16.466], [-4.236, 9.739, 16.478], [-1.829, 8.436, 16.536], [0.349, 5.818, 16.553], [0.22, 2.321, 16.536], [-2.248, 3.661, 16.6], [-4.435, 6.154, 16.537], [-4.021, 2.014, 17.889], [1.997, 4.019, 17.89], [-0.029, 0.02, 18.032], [-2.039, 6.043, 17.999], [-2.371, 10.237, 19.364], [-0.374, 4.253, 19.387], [-3.797, 4.369, 19.389], [2.17, 6.38, 19.376], [-0.239, 7.669, 19.375], [-6.235, 5.668, 19.395], [-1.667, 1.825, 19.38], [-3.669, 7.814, 19.371], [-0.03, 0.017, 20.729], [-2.008, 6.035, 20.761], [-4.021, 2.0, 20.874], [1.972, 4.029, 20.865]]}}], "notes_on_the_results": {"notes": ["in cells 1, 2 and 3 the two interfaces together are rich in the semiconductor's anions, as the search could choose among a face's endings and add atoms; a real contact with fewer to draw on could have another barrier", "at hole barriers under 0.00 eV the Fermi level is inside r²SCAN's own valence band, whose holes may hold the barrier up", "in 1 of its 3 cells the two crystals have mixed, so the interface isn't abrupt: the barrier there is that of the mixed layer found, and not of the contact's own crystal and face, and the interface energy includes the heat of that reaction, as far as this thin cell and short search let it go", "the search could add or remove atoms at the chemical potentials given, as if from a reservoir, and the interface energy includes what that gained; had the two crystals been their only source, with pure elements left over, the same cells would give 0.74 J/m², or less if those elements reacted in turn"]}, "run_times": ["structure search with the learned potential PET-MAD, 3 runs (141 to 145 atoms): 711 to 780 s each on 16 vCPUs (AMD EPYC).", "r²SCAN relaxation in our DFT code, 3 runs (141 to 145 atoms): 174 to 359 s each on 16 vCPUs (AMD EPYC).", "r²SCAN single point in our DFT code (145 atoms): 1,372 s on 16 vCPUs (AMD EPYC).", "r²SCAN single point in our DFT code, 2 runs (141 to 145 atoms): 234 to 288 s each on 16 vCPUs (AMD EPYC, Intel Xeon)."]}